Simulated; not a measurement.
{"formula": "CuNb2O6", "space_group": "C2/m", "property": "effective masses", "method": {"name": "r²SCAN without spin–orbit coupling or phonons, as the bare bands' conductivity masses, averaged over each edge's carriers at 300 K", "program": "The DFT code and BoltzTraP2 26.3.1", "known_error": "We have no test on magnets or on bands as narrow as its electrons' and holes', whose masses depend strongly on the functional, and whose real carriers often hop as small polarons."}, "notes": ["A carrier's mass is the harmonic mean over directions.", "The distance to the next band is the least at one k-point, among the states within 0.1 eV of the edge.", "The moments are held in their order, which a real crystal may have lost at 300 K. Another order, even of nearly the same energy, can halve or double a heavy mass.", "Values are capped at 50 mₑ. A heavier mass is only rough, and the interpolation's noise can make it far too light.", "The remaining notes are on the crystal's structure and ground state.", "r²SCAN can choose the wrong magnetic order, or give one to a crystal that really has none."], "caution": "Some of these results are doubtful; see the notes after them.", "structure": {"cell": {"a": 9.784, "b": 3.781, "c": 6.401, "beta": 113.32}, "sites": [["Cu", "2a", 0, 0, 0], ["Nb", "4i", 0.1846, 0, 0.6535], ["O", "4i", 0.0129, 0, 0.7147], ["O", "4i", 0.3044, 0, 0.4291], ["O", "4i", 0.3456, 0, 0.9144]], "relaxed_in": "r²SCAN", "starting_structure": "a calculated one from the Open Quantum Materials Database"}, "values": {"electron_mass_mₑ": 4.1, "electron_masses_by_direction_mₑ": {"along a": 2.1, "along b": 3.9, "normal to the ab plane": "over 50"}, "electron_density_of_states_mass_mₑ": 4.6, "effective_density_of_conduction_states_at_300_K_per_cm3": 2.5e+20, "distance_to_the_next_conduction_band_of_its_spin_eV": 2.28, "hole_mass_mₑ": 8.3, "hole_masses_by_direction_mₑ": {"along b": 4.0, "along a": 8.8, "normal to the ab plane": "over 50"}, "hole_density_of_states_mass_mₑ": 6.6, "effective_density_of_valence_states_at_300_K_per_cm3": 4.3e+20, "distance_to_the_next_valence_band_of_its_spin_eV": 0.33}, "ground_state": {"method": "r²SCAN", "program": "dft", "energy_above_hull_meV_per_atom": 53, "magnetic_order": "antiferromagnetic"}, "notes_on_the_results": {"notes": ["Electrons: 2.14 mₑ along a, 3.91 along b and 210 normal to the ab plane, with a harmonic mean of 4.12. Their density-of-states mass, with all bands and valleys, is 4.59 mₑ. At the edge's own wavevector, the next band of its spin lies 2.44 eV higher. Among the states within 0.1 eV of the edge, that vertical distance falls to about 2.28 eV.", "Holes: 4.04 mₑ along b, 8.84 along a and 860 normal to the ab plane, with a harmonic mean of 8.29. Their density-of-states mass, with all bands and valleys, is 6.62 mₑ. At the edge's own wavevector, the next band of its spin lies 0.37 eV lower. Among the states within 0.1 eV of the edge, that vertical distance falls to about 0.33 eV.", "The gap of these bands, 1.15 eV, is well under HSE06's, 3.56, but HSE06 can overstate the gaps of such compounds, so either may be the nearer.", "The magnetic cell is twice as large as the crystal's primitive cell. That folds the bands, so the next band can be the same one, brought from another wavevector.", "The remaining notes are on the crystal's structure and ground state.", "Another structure of this formula, a measured one (COD 1006090) in space group P2_1/c, lies 50 meV per atom below the crystal.", "Without a U, the gap in r²SCAN of a compound with moments on an open d shell can be several times too narrow."]}, "run_times": {"this_property": ["r²SCAN single point with band energies, 4 runs (18 atoms, 200 k-points, spin-polarised): from 11 s (bands at 82 k-points) to 39 s (bands at 320 k-points) on 16 vCPUs (AMD EPYC), summing to 2.0 min.", "BoltzTraP2, band interpolation and Boltzmann transport (18 atoms, 8 bands, 251 irreducible k-points): 6 s on 4 vCPUs (AMD EPYC).", "Together these used 33 vCPU-minutes."]}}